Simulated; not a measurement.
{"formula": "SrPd2P3", "space_group": "P2_1/c", "property": "relaxed structure and formation energy", "method": {"name": "r²SCAN", "program": "dft", "known_error": "On compounds other than oxides and halides in our tests, it missed measured formation enthalpies by 0.06 eV per atom and volumes by 1.6% on average. Its competing phases and elements may have used any of our builds. Put on one zero, their energies agreed within 0.13 meV per atom in nine of ten, but about one magnetic run in fifty ended in another state."}, "notes": ["The hull is built from a list of measured and predicted phases of these elements, in the same method. Most of those were relaxed by a learned potential and then loosely by DFT, which in a few left the potential's cell as it was.", "In our tests the cohesive energies of 22 transition metals missed by 0.4 eV per atom on average, and a compound carries its elements' errors in proportion.", "A label such as Pd1 counts that element's sites, in the structure's order.", "The formation energy is relative to fcc Sr (ferromagnetic in r²SCAN, unlike the real metal; the moments lower that metal by about 8 meV per Sr atom), fcc Pd (ferromagnetic in r²SCAN, unlike the real metal; the moments lower that metal by about 10 meV per Pd atom) and black P (measured enthalpies usually start from red P or else from white P, which lies higher).", "Our list of phases has no other structure of this formula, so none was compared."], "caution": "Some of these results are doubtful; see the notes after them.", "values": {"formation_energy_eV_per_atom": -0.799, "energy_above_hull_meV_per_atom": 22, "cohesive_energy_eV_per_atom": 4.16, "band_gap_eV": 0.29, "gap_is_direct": false, "least_direct_gap_eV": 0.46, "density_g_per_cm3": 5.02, "volume_Å3_per_atom": 21.7, "magnetic_order": "none", "dimensions_of_bonding": 3, "is_polar": false, "nearest_neighbours_Å": {"P–P": 2.21, "Pd–P": 2.3, "Sr–P": 3.0}, "neighbours": {"Sr": "7 P at 3.00 to 3.68 Å and 5 Pd at 3.33 to 3.76 Å [1 more P at 3.83 Å]", "Pd1 and Pd2": "4 P at 2.32 to 2.43 Å [PdP₄, flat, with angles of 55, 90, 125 and 180°]", "Pd3": "4 P (1 at 2.30, 2 at 2.32 and 1 at 2.36 Å) [PdP₄, with angles of 91 to 157°]", "P1": "1 P at 2.22 Å, 2 Pd at 2.36 and 2.38 Å and 3 Sr (1 at 3.06, 1 at 3.12 and 1 at 3.56 Å)", "P2": "1 P at 2.21 Å, 3 Pd (2 at 2.32 and 1 at 2.43 Å) and 2 Sr at 3.28 and 3.67 Å", "P3": "1 P at 2.21 Å, 3 Pd (1 at 2.30 and 2 at 2.32 Å) and 2 Sr at 3.00 and 3.68 Å"}, "shortest_distances_of_other_pairs_Å": {"Pd–Pd": 3.6}, "lowest_mixture_of_other_formulas": [{"formula": "Sr2Pd3P3", "space_group": "Immm", "share_of_atoms": 0.444, "formation_energy_eV_per_atom": -1.006, "structure_is_from": "the Materials Project"}, {"formula": "PdP2", "space_group": "C2/c", "share_of_atoms": 0.389, "formation_energy_eV_per_atom": -0.497, "structure_is_from": "the Materials Project"}, {"formula": "Sr3Pd2P4", "space_group": "C2/m", "share_of_atoms": 0.167, "formation_energy_eV_per_atom": -1.087, "structure_is_from": "Alexandria"}], "energy_above_that_mixture_meV_per_atom": 22}, "structure": {"cell": {"a": 8.376, "b": 5.819, "c": 11.059, "beta": 104.95}, "sites": [["Sr", "4e", 0.2392, 0.0782, 0.3582], ["Pd", "2a", 0, 0, 0], ["Pd", "2b", 0.5, 0, 0], ["Pd", "4e", 0.3338, 0.5219, 0.1654], ["P", "4e", 0.0654, 0.1189, 0.575], ["P", "4e", 0.2719, 0.6097, 0.586], ["P", "4e", 0.447, 0.1596, 0.178]], "relaxed_in": "r²SCAN", "before_relaxation": {"source": "a guess, made by putting other elements into a known structure and scaling its cell", "space_group": "P2_1/c", "cell": {"a": 8.299, "b": 5.75, "c": 11.642, "beta": 106.97}, "sites": [["Sr", "4e", 0.2402, 0.0854, 0.3517], ["Pd", "2a", 0, 0, 0], ["Pd", "2b", 0.5, 0, 0], ["Pd", "4e", 0.3386, 0.5162, 0.1614], ["P", "4e", 0.0697, 0.1205, 0.5694], ["P", "4e", 0.2761, 0.6155, 0.5829], ["P", "4e", 0.4551, 0.152, 0.1741]]}}, "notes_on_the_results": {"notes": ["DFT reaches this structure both by itself and after a learned potential has taken the relaxation's first steps. No distortion of lower symmetry was looked for, except any that an order of spins or orbitals brings, so the crystal may be unstable against one.", "With a gap as narrow as this crystal's, r²SCAN can put the wrong valley lowest, as it does in Ge.", "Through its 7 P, Sr shares edges with 1 Sr and 8 Pd, and corners with 8 Sr and 2 Pd. Through its 4 P, Pd1 shares edges with 4 Sr, and corners with 2 Sr and 6 Pd (Pd–P–Pd 121 to 125°). Through its 4 P, Pd2 shares edges with 4 Sr, and corners with 8 Pd (Pd–P–Pd 102 to 124°). Through its 4 P, Pd3 shares edges with 4 Sr, and corners with 1 Sr and 7 Pd (Pd–P–Pd 102 to 127°).", "No moments survive from a start with parallel spins.", "The band gap is indirect, from a point near k = (0.06, 0.5, 0.29) to a point near k = (0.32, 0.39, −0.1). At their nearest, the two edges' k-points lie 0.29 Å⁻¹ apart. The least direct gap lies at a point near k = (0.13, 0.49, 0.09). Here k is in the reciprocal axes of the conventional cell.", "In r²SCAN, a gap as narrow as this crystal's is often half the real one, or less."]}, "run_times": {"relaxation_and_ground_state": ["The learned potential PET-MAD, first guess at the structure, which DFT may not use (24 atoms): 13 s on 4 vCPUs (AMD EPYC).", "r²SCAN single point, 2 runs (24 atoms, 18 k-points, spin-polarised): 52 to 54 s each on 4 vCPUs (Intel Xeon).", "r²SCAN single point, 4 runs (24 atoms): from 20 s (96 k-points) to 29 s (80 k-points) on 16 vCPUs (Intel Xeon), summing to 97 s.", "r²SCAN relaxation, 3 runs (24 atoms): from 22 s (18 k-points, 7 steps) to 69 s (36 k-points, 10 steps) on 16 vCPUs, summing to 2.6 min.", "r²SCAN single point with band energies, 4 runs (24 atoms, 50 k-points): from 21 s (bands at 54 k-points) to 40 s (bands at 109 k-points) on 16 vCPUs (Intel Xeon), summing to 2.2 min.", "Together these used 1.9 vCPU-hours."]}}